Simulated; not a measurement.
{"formula": "Ca2Zr2BiSb", "space_group": "P4mm", "property": "optical response and colour of a metal", "method": {"name": "r²SCAN+rVV10", "program": "dft", "known_error": "In our tests on 21 metals, its reflectance near 633 nm missed the measured one by 4 percentage points in the median, but by 19 to 28 in copper, TiN and AuAl₂, and in an earlier test by 38 in VN."}, "notes": ["The spectrum is that of independent particles, without local fields or spin–orbit coupling. The free electrons' damping isn't calculated, but taken as 0.1 eV. The transitions between bands are smeared by 0.1 eV, and their lifetimes, which would smooth peaks and dips, are left out.", "A reflectance is a flat surface's at normal incidence, and the colour is that of its mirror reflection in daylight. They and ε are means over polarisations. The film is free-standing and has that mean ε, and the sunlight is AM1.5G. The sphere is far smaller than the wavelength, and a value for a range is a mean over photon energy. The dip is the lowest clear local minimum from 390 to 750 nm, and its place is only rough.", "The lowest plasmon is taken as the first energy at which ε₁ rises through zero with an ε₂ under 2, or under 5 if that zero is sharp. The strongest peak of energy loss can lie far higher. Over 8 eV ε₁ often grazes zero, so the plasmon can be many eV wide, and another zero could have counted. Its energy hasn't been tested against measurement."], "values": {"unscreened_plasma_energy_of_free_electrons_eV": 2.59, "least_unscreened_plasma_energy_over_polarisations_eV": 0.5, "polarisation_of_plasmon_and_onset": "across c", "lowest_plasmon_eV": 14.65, "interband_onset_eV": null, "reflectance_percent": {"450 nm": 40, "550 nm": 37, "633 nm": 37, "650 nm": 40}, "permittivity_at_633_nm": {"ε1": 3.6, "ε2": 9.8}, "dip_in_reflectance": {"wavelength_nm": 590, "reflectance_percent": 31}, "interband_ε2": {"0.5 eV": 1.1, "0.75 eV": 5.7, "1 eV": 9.8, "1.25 eV": 16, "1.5 eV": 18, "2 eV": 8.9, "3 eV": 15, "5 eV": 8.4}, "colour_CIELAB": {"L*": 66, "a*": 0, "b*": -5, "C*": 5}, "sunlight_absorbed_by_an_opaque_piece_percent": 58, "daylight_through_a_10_nm_film_percent": 40, "width_of_hyperbolic_range_eV": 0.25, "absorption_of_a_small_sphere_in_water_um2_per_um3": {"400 to 700 nm": 12, "700 to 1350 nm": 4.8}, "mean_interband_ε2_from_800_to_2500_nm": 10}, "structure": {"cell": {"a": 4.402, "c": 8.355}, "sites": [["Ca", "1a", 0, 0, 0], ["Ca", "1b", 0.5, 0.5, 0.3144], ["Zr", "2c", 0.5, 0, 0.6632], ["Bi", "1a", 0, 0, 0.3971], ["Sb", "1b", 0.5, 0.5, 0.9183]], "relaxed_in": "r²SCAN+rVV10", "starting_structure": "a calculated one from the Open Quantum Materials Database"}, "ground_state": {"method": "r²SCAN+rVV10", "program": "dft", "energy_above_hull_meV_per_atom": 56, "magnetic_order": "none"}, "notes_on_the_results": {"notes": ["The free electrons' plasma energy is 2.59 eV (3.2 across c and 0.5 along c). The plasmon is given for light polarised across c, where the crystal conducts best. That polarisation's ε₁ first rises through zero at 0.63 eV, but with an ε₂ of 7.9 that is too damped to count as a plasmon. The lowest zero that is sharp, or has little loss, is the plasmon at 14.65 eV.", "Up to 8 eV, the mean ε₂ of the transitions between bands has local peaks of 18 at 1.4 eV and 15 at 3.1 eV. For light polarised across c, the ε₂ of the transitions between bands is already over 1 at 0.3 eV, the lowest energy that is looked at, so no onset is given. A clear window, in which it stays under 1 just above the plasmon, is looked for only where the plasmon lies under 5 eV.", "At 633 nm, depending on the polarisation, it reflects 39% across c and 33% along c, a contrast of 6 points.", "Between 0.5 and 5 eV, a small sphere of it in water absorbs with its most prominent peak at 1.96 eV, where its cross-section for each volume is 14 μm² per μm³ and ε is 3.0 + 11i for the polarisation that absorbs most. By 5 eV that cross-section has risen further, to 48. The sphere's plasmon needs ε₁ near −3.5 and a small ε₂.", "From 0.3 eV, the lowest energy that is looked at, to 0.55 eV the crystal is hyperbolic: ε₁ is negative for one polarisation and positive for another, and in both larger in size than ε₂. The loss matters least at 0.37 eV, where ε is −49 + 19i across c and 15 + 0.63i along c. Its upper end is set by the negative ε₁, and just beyond it ε is −7.4 + 7.8i across c."]}, "run_times": {"this_property": ["r²SCAN+rVV10 single point with independent-particle optics (6 atoms, 384 k-points, 192-point k-mesh for the optics, 103 bands, k·p interpolation between the k-points): 53 s on 4 vCPUs (AMD EPYC)."]}}